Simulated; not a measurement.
{"formula": "LiCu3TiS4", "space_group": "P-43m", "property": "the paramagnet's gap, local moments and mass enhancement, from its d electrons' repulsion", "method": {"name": "DFT+DMFT, starting from the crystal as relaxed in r²SCAN", "program": "w2dynamics 1.1.5; Quantum ESPRESSO 7.5; TRIQS 4.0.2", "settings": {"double_counting": "fixed", "bands": "pbesol", "kelvin": 600, "anion_u": true}, "run_in": "PBEsol+DMFT at 600 K with a fixed double counting", "by_quantity": ["band gap: PBEsol+DMFT at 600 K with a fixed double counting, paramagnetic"], "in_general": "Dynamical mean-field theory solves open d shells' density–density repulsion by quantum Monte Carlo, without magnetic order, spin–orbit coupling or correlations between atoms. It starts from DFT, with a fixed U lowering anions' p levels. U is from linear response (±0.5 eV), and J 70% of the atom's. Gaps are mostly within 1 eV of measurement (Fe₂O₃'s is nearly doubled), γ within about threefold. Some Mott insulators stay metallic. This calculation starts from PBEsol's bands. In our tests its gaps on r²SCAN's and PBEsol's bands differed by up to about 0.8 eV, either way. On r²SCAN's its γ was lower in 9 of 10 metals, typically by 15%, and so further below measurement in 8. On r²SCAN's bands over a third of the high-spin oxides of Mn, Fe and Co didn't settle, and so got no values. On PBEsol's, the fluoride MnF₂'s gap is 2 to 4 eV too narrow. Quantum ESPRESSO gives the bands and U. TRIQS gives the orbitals and lattice sums, and w2dynamics the Monte Carlo, which TRIQS repeats. Our own scripts run the loop, fit the self-energy, and derive gaps, masses and γ.", "caveats": ["A broad band may give none, though it holds many states. The gap is found from a self-energy that is continued from imaginary frequencies, so gaps that differ by under about 0.4 eV may differ only by noise.", "Hund's coupling, the double counting and the use of a U on anions were chosen here to suit measured gaps, masses and heat capacities, perhaps including this crystal's."]}, "values": {"paramagnet's_state_by_DMFT_(insulator_semimetal_bad_metal_damped_metal_or_Fermi_liquid)": "insulator", "paramagnet's_gap_by_DMFT_in_eV": 1.5, "magnetic_ions'_share_of_the_states_at_the_poorer_edge_of_the_gap_by_DMFT_taken_as_0_if_there_is_no_gap_or_a_wide_band_sets_it_in_%": 0, "mass_enhancement_by_DMFT": null, "electronic_heat_capacity_coefficient_γ_by_DMFT_per_formula_unit_in_mJ/(mol_K²)": null, "paramagnet's_largest_lasting_local_moment_along_one_axis_by_DMFT_in_μB": 0.0, "largest_instantaneous_local_moment_along_one_axis_by_DMFT_in_μB": 1.54}, "structure": {"cell": {"a": 5.475}, "sites": [["Li", "1a", 0, 0, 0], ["Cu", "3c", 0, 0.5, 0.5], ["Ti", "1b", 0.5, 0.5, 0.5], ["S", "4e", 0.2603, 0.2603, 0.2603]], "relaxed_in": "r²SCAN", "starting_structure": "a calculated one, made by putting other elements into a structure from the Materials Project or the Crystallography Open Database and relaxing it with the learned potential PET-OMat"}, "notes_on_the_results": {"notes": ["DFT+DMFT of the paramagnet at 600 K, by w2dynamics and TRIQS on Quantum ESPRESSO's PBEsol bands without spin. The p levels are lowered by a fixed U, from linear response in other compounds: 3 eV on S. The d shells have U from linear response and J at 70% of the free atom's: 4.0 and 0.57 eV for Ti. Those of Cu have too few states just above or just below the Fermi level to count as open, and were left as bands. The double counting is fixed at the bands' own d counts, which holds the shells near those, in place of the density's feedback.", "The paramagnet is an insulator, with a gap of 1.5 eV, where the bands have a gap of 1.6 eV. In their nearest 0.5 eV, the main bodies of states are 6% Ti d on the filled side and 62% Ti d on the empty one.", "Ti's d shell holds 2.76 electrons with its share of the bonds (2.81 in the bands), and that number fluctuates by ±1.00. Electrons in each orbital, lowest level first: e 0.56 × 2; t₂ 0.55 × 3.", "Ti's moment is 1.54 μB at any instant, as a root mean square along one axis, and 0.04 μB of that lasts rather than being screened. Its d states peak at about −2.0 and +1.2 eV from the middle of the gap. Peaks that lie over 1 eV away are rough, and may merge. A broad band may give none, though it holds many states. The gap is found from a self-energy that is continued from imaginary frequencies, so gaps that differ by under about 0.4 eV may differ only by noise."]}, "run_times": {"this_calculation": ["Quantum ESPRESSO, DFPT@PBEsol linear-response Hubbard U with its ground state (9 atoms, 1 perturbed atom, coarse k- and q-meshes): 3.7 min on 16 vCPUs (AMD EPYC)."]}}